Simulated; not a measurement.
{"formula": "Tl2Te3", "space_group": "Cc", "property": "an insulator's optical gap, which is its quasiparticle gap less the exciton's binding", "method": {"name": "G₀W₀ with the Wannier–Mott model, starting from the crystal as relaxed in r²SCAN+rVV10", "program": "dft", "as_run": ["Optical gap by G₀W₀, with the Wannier–Mott model in place of the Bethe–Salpeter equation, in the DFT code, from r²SCAN's states on its structure from r²SCAN+rVV10. Spin–orbit coupling, phonons and the ions' screening are left out."], "by_quantity": ["optical gap: G₀W₀ and the Wannier–Mott model, for the lowest exciton, which may be dark or indirect; estimated for the indirect exciton, with the direct one at 1.11 eV, and with the binding by the Wannier–Mott model"], "in_general": "The lowest singlet exciton's binding energy is taken off G₀W₀'s gap from r²SCAN, which copper can make 1 eV too low. Spin–orbit coupling, phonons and the ions' screening are left out. The result missed 45 measured optical gaps above 3 eV by 0.4 eV on average, against HSE06's 0.8. It was 0.3 eV too high in d⁰ and f⁰ oxides under 5 eV, probably partly because our basis is incomplete, and averaged 0.3 too low above 5 eV. The DFT code calculates the quasiparticle levels and solves the equation. Our own scripts extrapolate both in k-points and basis, subtract the binding from the gap, and use the Wannier–Mott formula for an exciton that is too wide.", "caveats": ["No parameter was fitted to measurement, but r²SCAN is G₀W₀'s usual start here because it came nearest to measured gaps in tests, which may have included this crystal."]}, "notes": ["Optical gap by G₀W₀, with the Wannier–Mott model in place of the Bethe–Salpeter equation, in the DFT code, from r²SCAN's states on its structure from r²SCAN+rVV10. Spin–orbit coupling, phonons and the ions' screening are left out."], "structure": {"cell": {"a": 12.005, "b": 6.732, "c": 10.298, "beta": 123}, "sites": [["Tl", "4a", 0, 0.0127, 0], ["Tl", "4a", 0.0747, 0.4112, 0.7403], ["Te", "4a", 0.266, 0.2326, 0.5206], ["Te", "4a", 0.2852, 0.3537, 0.1375], ["Te", "4a", 0.3308, 0.0511, 0.8013]], "relaxed_in": "r²SCAN+rVV10", "starting_structure": "a calculated one from the Materials Project"}, "values": {"optical_gap_by_G₀W₀_and_the_Wannier–Mott_model_in_eV": "0.73 (estimated for the indirect exciton, with the direct one at 1.11 eV, and with the binding by the Wannier–Mott model)", "energy_of_the_lowest_direct_exciton_by_G₀W₀_and_the_Wannier–Mott_model_in_eV": 1.11, "excess_of_the_least_direct_gap_over_the_band_gap_by_G₀W₀_before_the_exciton_in_eV": 0.38, "binding_energy_of_the_exciton_that_the_optical_gap_counts_in_eV": "0.02 (by the Wannier–Mott model)", "band_gap_by_G₀W₀_before_the_exciton_in_eV": 0.75, "is_found_to_have_a_dark_or_weak_lowest_exciton_with_no_bright_line_within_0.4_eV_(counted_as_no_if_its_brightness_isn't_calculated)": false}, "notes_on_the_results": {"notes": ["Band gap by G₀W₀: 0.75 eV, indirect, from a point near k = (0.42, 0, −0.56) to a point near k = (0, 0.44, 0). The least direct gap is 1.13 eV, at a point near k = (0.15, 0.54, −0.01). Here k is in the reciprocal axes of the conventional cell.", "The bands' curvature at r²SCAN's least direct gap suggests an exciton with a radius of 24 Å, too wide for the equation's k-meshes, so the equation wasn't tried. The Wannier–Mott model stands in, with r²SCAN's masses and an electronic permittivity of 18.28 by perturbation theory. It gives a binding energy of 0.02 eV. The exciton's brightness isn't calculated.", "Optical gap: 0.73 eV, with a numerical error of about 0.08 eV. That is an estimate of the indirect exciton's energy. Only the direct exciton is calculated, which lies at 1.11 eV, and the indirect one is taken to be bound as strongly. Light makes an indirect exciton only with a phonon, so absorption begins weakly.", "Spin–orbit coupling narrows r²SCAN's gap by 0.18 eV, which isn't included."], "on_the_method": {"caveats": ["The bands' curvature at r²SCAN's least direct gap suggests an exciton with a radius of 24 Å, too wide for the equation's k-meshes, so the equation wasn't tried. The Wannier–Mott model stands in, with r²SCAN's masses and an electronic permittivity of 18.28 by perturbation theory. It gives a binding energy of 0.02 eV.", "Optical gap: 0.73 eV, with a numerical error of about 0.08 eV. That is an estimate of the indirect exciton's energy."], "uncertainty_of_the_calculation": {"optical gap": "0.08 eV"}}}, "run_times": {"this_calculation": ["G₀W₀@r²SCAN quasiparticle energies with their ground state, 3 runs (10 atoms): from 13 s (4 k-points, 867 bands, 100 eV screening cutoff) to 34 s (9 k-points, 867 bands, 100 eV screening cutoff) on 4 vCPUs (AMD EPYC), summing to 74 s.", "G₀W₀@r²SCAN quasiparticle energies with their ground state, 2 runs (10 atoms): 29 s (4 k-points, 1,770 bands, 165 eV screening cutoff) and 35 s (18 k-points, 867 bands, 100 eV screening cutoff) on 16 vCPUs (Intel Xeon).", "G₀W₀@r²SCAN quasiparticle energies with their ground state (10 atoms, 4 k-points, 3,413 bands, 260 eV screening cutoff): 81 s on 60 vCPUs (AMD EPYC).", "r²SCAN+rVV10 single point with band energies (10 atoms, 60 k-points, bands at 8 k-points): 19 s on 4 vCPUs (Intel Xeon 6975P-C).", "r²SCAN single point, 2 runs (10 atoms): 9 s (36 k-points) and 28 s (108 k-points) on 4 vCPUs (Intel Xeon 6975P-C).", "r²SCAN single point with band energies, 6 runs (10 atoms): from 12 s (60 k-points, bands at 4 k-points) to 70 s (60 k-points, bands at 115 k-points) on 4 vCPUs, summing to 3.0 min.", "r²SCAN single point with band energies (10 atoms, 108 k-points, bands at 53 k-points): 11 s on 16 vCPUs (AMD EPYC).", "r²SCAN DFPT permittivity and Born charges with their ground state (10 atoms, 144 k-points, 1,152-point k-mesh for the field's response in a reduced basis): 24 min on 16 vCPUs (Intel Xeon).", "r²SCAN+SOC single point with band energies (10 atoms, 48 k-points, with a search for the band edges over many further k-points): 4 s on one H100 GPU.", "Together these used 8.5 vCPU-hours and 4 s of an H100."]}}